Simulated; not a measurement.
{"formula": "C13H15O4P", "space_group": "P2_1", "property": "electric field gradients and quadrupole couplings", "method": {"name": "r²SCAN+rVV10", "program": "dft", "known_error": "In our tests on 74 crystals, 83 quadrupole couplings of various elements lay typically 10% from the measured ones, and within 25% four times in five, though small ones can be far off."}, "notes": ["The gradients are for atoms at rest. Vzz is the tensor's principal value of largest size. A coupling is the size of eQVzz/h, for the isotope's tabulated quadrupole moment Q (Stone, IAEA, INDC(NDS)-0833, 2021). A site's number counts its element's sites in the structure's order.", "Our tests had no ²H. Where water or a CH₃, NH₃ or NH₄ group turns, a measured coupling is an average, and can be far smaller.", "The remaining notes are on the crystal's structure and ground state.", "In a crystal of molecules, the gap in r²SCAN+rVV10 was typically 35 to 45% narrower than by G₀W₀ in our tests."], "caution": "Some of these results are doubtful; see the notes after them.", "structure": {"cell": {"a": 7.974, "b": 6.075, "c": 12.285, "beta": 95.54}, "sites": [["C", "2a", 0.0295, 0, 0.1841], ["C", "2a", 0.0698, 0.2081, 0.3642], ["C", "2a", 0.0998, 0.0184, 0.3022], ["C", "2a", 0.132, 0.2255, 0.4721], ["C", "2a", 0.1534, 0.5799, 0.8383], ["C", "2a", 0.1942, 0.8493, 0.3519], ["C", "2a", 0.2306, 0.0557, 0.524], ["C", "2a", 0.2618, 0.8637, 0.4622], ["C", "2a", 0.2992, 0.0729, 0.6344], ["C", "2a", 0.3614, 0.6937, 0.514], ["C", "2a", 0.3968, 0.9046, 0.6806], ["C", "2a", 0.4275, 0.7131, 0.6205], ["C", "2a", 0.4585, 0.1024, 0.849], ["H", "2a", -0.0051, 0.3416, 0.3266], ["H", "2a", 0.036, 0.8277, 0.1589], ["H", "2a", 0.0454, 0.4766, 0.0771], ["H", "2a", 0.1059, 0.3714, 0.5185], ["H", "2a", 0.1633, 0.758, 0.8302], ["H", "2a", 0.2049, 0.5352, 0.9208], ["H", "2a", 0.2314, 0.5054, 0.7801], ["H", "2a", 0.2172, 0.7008, 0.306], ["H", "2a", 0.2742, 0.2204, 0.6796], ["H", "2a", 0.3277, 0.1303, 0.8644], ["H", "2a", 0.4138, 0.2041, 0.1613], ["H", "2a", 0.3862, 0.547, 0.468], ["H", "2a", 0.4657, 0.5726, 0.074], ["H", "2a", 0.5071, 0.5849, 0.6592], ["H", "2a", 0.5097, 0.2427, 0.8078], ["P", "2a", 0.1558, 0.1466, 0.0928], ["O", "2a", 0.1018, 0.0892, 0.9763], ["O", "2a", 0.1472, 0.398, 0.1186], ["O", "2a", 0.3458, 0.0847, 0.1235], ["O", "2a", 0.472, 0.9067, 0.7853]], "relaxed_in": "r²SCAN+rVV10", "starting_structure": "a measured one from the Crystallography Open Database"}, "values": {"sites": {"C1": {"Vzz_1e21_V_per_m2": -0.75, "asymmetry": 0.05}, "C2": {"Vzz_1e21_V_per_m2": 2.9, "asymmetry": 0.19}, "C3": {"Vzz_1e21_V_per_m2": 2.47, "asymmetry": 0.57}, "C4": {"Vzz_1e21_V_per_m2": 2.87, "asymmetry": 0.23}, "C5": {"Vzz_1e21_V_per_m2": 1.19, "asymmetry": 0.21}, "C6": {"Vzz_1e21_V_per_m2": 2.52, "asymmetry": 0.26}, "C7": {"Vzz_1e21_V_per_m2": 2.81, "asymmetry": 0.15}, "C8": {"Vzz_1e21_V_per_m2": 2.56, "asymmetry": 0.07}, "C9": {"Vzz_1e21_V_per_m2": 1.5, "asymmetry": 0.12}, "C10": {"Vzz_1e21_V_per_m2": 3.15, "asymmetry": 0.15}, "C11": {"Vzz_1e21_V_per_m2": -3.65, "asymmetry": 0.35}, "C12": {"Vzz_1e21_V_per_m2": 2.19, "asymmetry": 0.49}, "C13": {"Vzz_1e21_V_per_m2": 5.09, "asymmetry": 0.03}, "H1": {"Vzz_1e21_V_per_m2": 2.87, "asymmetry": 0.07, "isotope": "2H", "quadrupole_coupling_size_MHz": 0.198, "highest_NQR_line_MHz": 0.152}, "H2": {"Vzz_1e21_V_per_m2": 2.66, "asymmetry": 0.02, "isotope": "2H", "quadrupole_coupling_size_MHz": 0.184, "highest_NQR_line_MHz": 0.139}, "H3": {"Vzz_1e21_V_per_m2": 1.9, "asymmetry": 0.13, "isotope": "2H", "quadrupole_coupling_size_MHz": 0.131, "highest_NQR_line_MHz": 0.103}, "H4": {"Vzz_1e21_V_per_m2": 2.83, "asymmetry": 0.07, "isotope": "2H", "quadrupole_coupling_size_MHz": 0.196, "highest_NQR_line_MHz": 0.15}, "H5": {"Vzz_1e21_V_per_m2": 2.79, "asymmetry": 0.04, "isotope": "2H", "quadrupole_coupling_size_MHz": 0.193, "highest_NQR_line_MHz": 0.147}, "H6": {"Vzz_1e21_V_per_m2": 2.8, "asymmetry": 0.04, "isotope": "2H", "quadrupole_coupling_size_MHz": 0.194, "highest_NQR_line_MHz": 0.147}, "H7": {"Vzz_1e21_V_per_m2": 2.84, "asymmetry": 0.03, "isotope": "2H", "quadrupole_coupling_size_MHz": 0.197, "highest_NQR_line_MHz": 0.149}, "H8": {"Vzz_1e21_V_per_m2": 2.8, "asymmetry": 0.08, "isotope": "2H", "quadrupole_coupling_size_MHz": 0.193, "highest_NQR_line_MHz": 0.149}, "H9": {"Vzz_1e21_V_per_m2": 2.94, "asymmetry": 0.09, "isotope": "2H", "quadrupole_coupling_size_MHz": 0.203, "highest_NQR_line_MHz": 0.157}, "H10": {"Vzz_1e21_V_per_m2": 2.62, "asymmetry": 0.1, "isotope": "2H", "quadrupole_coupling_size_MHz": 0.181, "highest_NQR_line_MHz": 0.14}, "H11": {"Vzz_1e21_V_per_m2": 2.96, "asymmetry": 0.09, "isotope": "2H", "quadrupole_coupling_size_MHz": 0.205, "highest_NQR_line_MHz": 0.158}, "H12": {"Vzz_1e21_V_per_m2": 2.84, "asymmetry": 0.06, "isotope": "2H", "quadrupole_coupling_size_MHz": 0.196, "highest_NQR_line_MHz": 0.15}, "H13": {"Vzz_1e21_V_per_m2": 2.79, "asymmetry": 0.11, "isotope": "2H", "quadrupole_coupling_size_MHz": 0.193, "highest_NQR_line_MHz": 0.15}, "H14": {"Vzz_1e21_V_per_m2": 2.85, "asymmetry": 0.08, "isotope": "2H", "quadrupole_coupling_size_MHz": 0.197, "highest_NQR_line_MHz": 0.151}, "H15": {"Vzz_1e21_V_per_m2": 2.7, "asymmetry": 0.08, "isotope": "2H", "quadrupole_coupling_size_MHz": 0.187, "highest_NQR_line_MHz": 0.144}, "P": {"Vzz_1e21_V_per_m2": 4.35, "asymmetry": 0.9}, "O1": {"Vzz_1e21_V_per_m2": 8.04, "asymmetry": 0.08, "Vzz_axis": "towards a neighbouring P", "isotope": "17O", "quadrupole_coupling_size_MHz": 4.98, "highest_NQR_line_MHz": 1.49}, "O2": {"Vzz_1e21_V_per_m2": 10.4, "asymmetry": 0.74, "Vzz_axis": "at 38° to the line to its nearest atom, an H", "isotope": "17O", "quadrupole_coupling_size_MHz": 6.44, "highest_NQR_line_MHz": 1.78}, "O3": {"Vzz_1e21_V_per_m2": 12.0, "asymmetry": 0.71, "Vzz_axis": "at 32° to the line to its nearest atom, an H", "isotope": "17O", "quadrupole_coupling_size_MHz": 7.42, "highest_NQR_line_MHz": 2.06}, "O4": {"Vzz_1e21_V_per_m2": 16.7, "asymmetry": 0.9, "Vzz_axis": "at 30° to its shortest bond (to C)", "isotope": "17O", "quadrupole_coupling_size_MHz": 10.3, "highest_NQR_line_MHz": 2.77}}}, "ground_state": {"method": "r²SCAN+rVV10", "program": "dft", "energy_above_hull_meV_per_atom": 132, "magnetic_order": "none"}, "notes_on_the_results": {"notes": ["By Löwdin's projections, O2's p orbital along the axis of Vzz holds 1.48 electrons, and the two across it 1.80 each on average; O3's p orbital along the axis of Vzz holds 1.46 electrons, and the two across it 1.81 each on average; O4's p orbital along the axis of Vzz holds 1.27 electrons, and the two across it 1.72 each on average. These counts move charge from anions to cations, so they compare only between sites with like neighbours, and to about 0.03 electron. In our tests such counts followed large changes of a gradient, but not always those of about 10%.", "Where the asymmetry is near 1, Vzz's sign and axis say little.", "The remaining notes are on the crystal's structure and ground state.", "Its volume ends 5% smaller than in the measured structure from which it began. The calculation leaves out thermal and zero-point expansion."]}, "run_times": {"this_property": ["r²SCAN+rVV10 single point with electric field gradients (66 atoms, 72 k-points): 40 s on 16 vCPUs (Intel Xeon).", "r²SCAN+rVV10 single point (66 atoms, 72 k-points): 68 s on 16 vCPUs (Intel Xeon).", "Together these used 29 vCPU-minutes."]}}